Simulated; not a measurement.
{"formula": "RbErP2Se7", "space_group": "C2", "property": "relaxed structure and formation energy", "method": {"name": "r²SCAN+rVV10", "program": "our DFT code"}, "notes": ["The hull is built from a list of measured and predicted phases of these elements, in the same method. Most of those were relaxed by a learned potential and then loosely by DFT, which in a few left the potential's cell as it was.", "A label such as Se1 counts that element's sites, in the structure's order.", "Our list of phases has no other structure of this formula, so none was compared.", "Er is calculated as trivalent, with its 4f electrons held in the core, so their moment and levels are left out. Its PAW file is pslibrary's, regenerated with an added f projector that was set by agreement with VASP.", "Holding 4f in the core leaves false steps in formation energy from one lanthanide to the next. The energy above the hull mostly cancels these steps. A frozen 4f shell overstates the lanthanides' contraction. In our r²SCAN tests against measured cells, insulators' volumes were typically 2% too large with Pr or Nd and 1 to 2% too small with Dy to Tm, against 0.5% too large with Y, La or Lu.", "The gap in r²SCAN+rVV10 is typically 20 to 30% too narrow, by our tests."], "caution": "Some of these results are doubtful; see the notes after them.", "values": {"formation_energy_eV_per_atom": -0.818, "energy_above_hull_meV_per_atom": 7, "band_gap_eV": 1.71, "gap_is_direct": true, "least_direct_gap_eV": 1.71, "density_g_per_cm3": 4.36, "volume_Å3_per_atom": 30.04, "magnetic_order_without_4f_moments": "none", "dimensions_of_bonding": 3, "is_polar": true, "nearest_neighbours_Å": {"P–Se": 2.18, "Er–Se": 2.8, "Rb–Se": 3.47}, "neighbours": {"Rb": "10 Se at 3.47 to 3.97 Å [2 more Se at 4.72 Å]", "Er": "6 Se (2 at 2.80, 2 at 2.83 and 2 at 2.85 Å) [ErSe₆ octahedron, angles 80 to 107°]", "P": "4 Se (2 at 2.18, 1 at 2.19 and 1 at 2.31 Å)", "Se1": "2 P at 2.31 Å (105° apart) and 2 Rb at 3.47 Å", "Se2": "1 P at 2.19 Å, 1 Er at 2.85 Å and 2 Rb at 3.93 and 3.97 Å", "Se3 and Se4": "1 P at 2.18 Å, 1 Er at 2.80 to 2.83 Å and 1 Rb at 3.68 to 3.75 Å"}, "shortest_distances_of_other_pairs_Å": {"Rb–P": 3.98}, "lowest_mixture_of_other_formulas": [{"formula": "ErPSe4", "space_group": "P-1", "share_of_atoms": 0.545, "formation_energy_eV_per_atom": -0.975, "structure_is_from": "OQMD"}, {"formula": "RbPSe3", "space_group": "P3_121", "share_of_atoms": 0.455, "formation_energy_eV_per_atom": -0.645, "structure_is_from": "the Materials Project"}], "energy_above_that_mixture_meV_per_atom": 7}, "structure": {"cell": {"a": 9.314, "b": 10.472, "c": 6.933, "beta": 102.22}, "sites": [["Rb", "2a", 0, 0, 0], ["Er", "2b", 0, 0.4968, 0.5], ["P", "4c", 0.2001, 0.1443, 0.5954], ["Se", "2b", 0, 0.0106, 0.5], ["Se", "4c", 0.145, 0.3066, 0.7647], ["Se", "4c", 0.1562, 0.5188, 0.198], ["Se", "4c", 0.2119, 0.6822, 0.6661]], "relaxed_in": "r²SCAN+rVV10", "before_relaxation": {"source": "a calculated one from the Open Quantum Materials Database", "space_group": "C2", "cell": {"a": 9.474, "b": 10.792, "c": 6.912, "beta": 99.56}, "sites": [["Rb", "2a", 0, 0, 0], ["Er", "2b", 0, 0.602, 0.5], ["P", "4c", 0.1965, 0.2498, 0.5916], ["Se", "2b", 0, 0.1199, 0.5], ["Se", "4c", 0.1402, 0.4129, 0.7558], ["Se", "4c", 0.168, 0.6265, 0.1988], ["Se", "4c", 0.2079, 0.7781, 0.675]]}}, "notes_on_the_results": {"notes": ["DFT reaches this structure both by itself and after a learned potential has taken the relaxation's first steps. No distortion of lower symmetry was looked for, except any that an order of spins or orbitals brings, so the crystal may be unstable against one.", "The crystal's relaxation moved far from the starting structure.", "Through its 6 Se, Er shares edges with 2 P, and corners with 2 P. Through its 4 Se, P shares an edge with 1 Er, and corners with 1 Er and 1 P (P–Se–P 105°). That count leaves out Rb.", "The formation energy is relative to bcc Rb, hcp Er (taken without spin, though weak 5d moments would lower that metal by about 20 meV per atom in r²SCAN with 4f frozen), black P (measured enthalpies usually start from red P or else from white P, which lies higher) and trigonal Se.", "No moments survive from a start with parallel spins.", "The band gap is direct, at Γ."], "on_the_method": {"known_error": "On compounds with a large volume per atom in our tests, it missed measured formation enthalpies by 0.06 eV per atom and volumes by 1.7% on average. Its competing phases and elements may have used any of our builds. Put on one zero, their energies agreed within 0.13 meV per atom in nine of ten, but about one magnetic run in fifty ended in another state."}}, "run_times": {"relaxation_and_ground_state": ["The learned potential PET-OMat, first guess at the structure, which DFT may not use (11 atoms): 13 s on 4 vCPUs (AMD EPYC).", "Our DFT code, r²SCAN+rVV10 single point, 2 runs (11 atoms, 36 k-points, spin-polarised): 43 to 47 s each on 4 vCPUs (Intel Xeon).", "Our DFT code, r²SCAN+rVV10 single point (11 atoms, 128 k-points): 19 s on 16 vCPUs (Intel Xeon).", "Our DFT code, r²SCAN+rVV10 relaxation, 2 runs (11 atoms): 13 s (24 k-points, 13 steps) and 25 s (36 k-points, 9 steps) on 16 vCPUs.", "Our DFT code, r²SCAN+rVV10 single point with band energies (11 atoms, 36 k-points, bands at 72 k-points): 14 s on 16 vCPUs (Intel Xeon).", "Our DFT code, r²SCAN+rVV10 single point with band energies (11 atoms, 36 k-points, bands at 6 k-points): 29 s on 4 vCPUs (Intel Xeon).", "Together these used 28 vCPU-minutes."]}}